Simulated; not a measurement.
{"material": "amorphous Ge₃₃Ga₁₇Se₅₀", "family": "infrared chalcogenide glasses", "design": {"base": "Se", "second": "Ge", "second_percent": 33, "third": "Ga", "third_percent": 17, "fourth": null, "fourth_percent": 0}, "nominal_atomic_percent": {"Ga": 17.0, "Ge": 33.0, "Se": 50.0}, "method": "One cell of this glass, which learned potentials quenched from the melt and DFT then relaxed. One cell's values scatter about the glass's. The melts were cooled under a load, which was chosen to bring six trial glasses near their measured densities. So fast a quench leaves more disorder than a real glass has, and the composition may really crystallise or unmix. VASP then calculated the cells in r²SCAN+rVV10 at one k-point, without spin. A cell counts as relaxed if no force is over 0.15 eV/Å. A learned potential proposes how the ions follow a strain or a field, and directions in which it slides are pinned. That can leave one cell's modulus a fifth too high. The moduli are Voigt's averages, an upper bound. Neighbours are counted within 0.4 Å of the sum of their covalent radii but not across four-membered rings, and their means are over the atoms. The mean bond length averages each kind of bond's median. The formation energy is from the elements' crystals and molecules, whose runs had their own cutoff and k-meshes, with no correction. The electrons' responses are plain r²SCAN's. The spectrum is of independent electrons on a finer mesh, with the empty bands raised by HSE06's shift. Tauc's line is fitted where α is 100,000 to 400,000 per cm. The index is at 1550 nm, from that spectrum alone. The index leaves out the defects' absorption, below the Tauc gap or under 0.25 eV in r²SCAN. A nearly gapless cell's index can be a fifth from the others'.", "check_against_measurements": {"summary": "Against measurements on chalcogenide films and glasses, this method's mean error, and its root-mean-square error in a change, were: density 3% low and 4% (32 cases, and 1 with no value); Young's modulus 14% low and 20% (32 cases); index 7% high and 11% (18 cases); dielectric constant κ 4% high and 24% (8 cases, and 2 with no value); Tauc gap 22% low and 29% (27 cases). Over amorphous materials of all sorts, they were 1% high and 2% for 50 bond lengths, and 1% high and 13% for 53 coordination numbers. Between like materials the Tauc gap did no better than predicting no change. There were too few cases to judge dielectric constant κ. No formation energy or thermal conductivity was compared.", "properties": {"density": {"bar": "met", "least_change_taken_as_resolved": "10%"}, "Young's modulus": {"bar": "missed, with an error in a change of 20%, against a bar of 13% and 44% for predicting no change", "least_change_taken_as_resolved": "22%"}, "refractive index": {"bar": "missed, with an error in a change of 11%, against a bar of 3.5% and 22% for predicting no change", "least_change_taken_as_resolved": "13%"}, "mean bond length": {"bar": "missed, with an error in a change of 2.7% among films, against a bar of 2% and 22% for predicting no change", "least_change_taken_as_resolved": "4%"}, "mean coordination number": {"bar": "missed, with an error in a change of 13% (15% among films), against a bar of 10% and 69% for predicting no change", "least_change_taken_as_resolved": "17%"}}, "failed": {"Tauc gap, between like materials": "an error in a change of 29%, against a bar of 9% and 24% for predicting no change"}}, "atoms_in_the_cell": {"Ga": 18, "Ge": 34, "Se": 52}, "density_g_per_cm3": 4.965, "youngs_modulus_gpa": 39.392, "mean_coordination": 3.173, "mean_bond_length_angstrom": 2.493, "formation_energy_ev_per_atom": -0.291, "static_dielectric_constant": 19.341, "refractive_index": 3.554, "tauc_gap_ev": 0.877, "bulk_modulus_gpa": 31.43, "shear_modulus_gpa": 15.255, "electronic_dielectric_constant": 11.059, "hse06_gap_between_levels_at_gamma_ev": 1.02, "failures": [], "structure_from_the_learned_potential": {"cubic_cell_side_angstrom": 13.866, "positions_angstrom": {"Ga": [[9.181, 9.909, 9.981], [12.039, 8.813, 12.781], [7.238, 11.631, 6.415], [6.347, 5.94, 0.456], [3.631, 1.146, 7.923], [6.478, 1.015, 3.555], [13.612, 11.318, 5.528], [2.812, 6.777, 10.393], [3.383, 7.216, 5.982], [8.983, 3.479, 4.422], [5.658, 8.012, 11.523], [11.222, 9.815, 2.301], [6.242, 12.146, 9.424], [12.712, 10.46, 9.248], [3.606, 5.078, 2.532], [6.518, 8.773, 7.675], [4.398, 12.435, 1.628], [8.175, 3.157, 10.624]], "Ge": [[2.095, 9.488, 13.354], [9.08, 13.418, 6.295], [6.245, 8.137, 4.387], [2.622, 0.449, 4.665], [6.624, 13.83, 13.313], [3.117, 13.755, 13.804], [2.806, 4.241, 13.028], [0.506, 0.422, 7.366], [9.239, 5.484, 8.212], [3.875, 13.765, 11.342], [0.984, 2.626, 5.631], [0.759, 3.092, 8.102], [13.726, 7.784, 7.356], [11.022, 3.801, 7.499], [5.203, 4.566, 12.559], [13.13, 12.557, 13.807], [9.174, 0.115, 12.59], [11.778, 4.722, 11.255], [11.747, 2.908, 13.28], [8.731, 2.933, 1.911], [7.575, 1.508, 7.042], [1.548, 11.991, 12.974], [12.257, 7.236, 9.373], [11.128, 12.3, 12.288], [11.415, 6.086, 4.73], [0.294, 0.278, 9.941], [12.686, 12.781, 2.482], [8.171, 11.598, 3.052], [13.684, 2.421, 0.947], [0.737, 7.381, 2.844], [2.232, 2.186, 0.526], [2.207, 9.471, 3.241], [10.563, 6.184, 1.298], [13.076, 7.921, 4.866]], "Se": [[7.475, 8.207, 9.813], [12.078, 6.463, 13.326], [8.683, 0.072, 3.83], [6.714, 11.863, 1.024], [3.85, 9.379, 5.043], [3.485, 2.582, 5.994], [10.55, 2.221, 5.734], [5.7, 6.72, 6.515], [11.736, 9.937, 4.747], [12.435, 2.639, 9.142], [2.652, 6.116, 0.621], [9.976, 10.051, 12.32], [8.605, 12.067, 9.219], [4.845, 13.145, 4.0], [1.881, 12.273, 10.564], [5.851, 0.663, 8.712], [8.11, 9.332, 5.998], [5.5, 11.86, 11.647], [6.559, 2.068, 1.406], [13.281, 1.053, 12.711], [6.642, 2.838, 5.153], [13.138, 9.732, 0.862], [5.911, 5.637, 2.812], [13.594, 8.861, 10.9], [8.746, 4.843, 0.385], [0.625, 10.209, 7.588], [2.384, 2.19, 9.699], [2.599, 13.043, 6.934], [9.064, 5.791, 5.102], [10.149, 11.807, 1.591], [5.161, 10.797, 7.743], [1.321, 11.675, 3.728], [3.497, 9.028, 11.07], [2.022, 6.655, 7.932], [1.341, 5.155, 11.321], [9.374, 5.249, 10.86], [7.472, 3.659, 8.314], [3.324, 2.683, 2.569], [5.119, 5.828, 10.463], [6.18, 2.57, 11.779], [12.761, 5.025, 6.396], [9.552, 8.103, 2.161], [9.7, 1.364, 10.636], [11.912, 12.57, 9.939], [3.74, 9.983, 1.435], [2.15, 5.872, 4.38], [11.845, 4.799, 2.745], [6.717, 8.165, 13.59], [10.228, 1.38, 0.673], [10.841, 9.111, 8.379], [12.582, 13.343, 6.115], [13.114, 1.261, 2.929]]}}, "structure_relaxed_by_dft": {"cubic_cell_side_angstrom": 13.784, "positions_angstrom": {"Ga": [[9.163, 9.824, 9.871], [12.051, 8.705, 12.693], [6.516, 11.812, 5.986], [6.26, 5.874, 0.511], [3.568, 1.206, 7.91], [6.557, 0.717, 3.576], [13.603, 11.264, 5.412], [2.825, 6.715, 10.384], [3.34, 7.133, 5.934], [8.882, 3.362, 4.457], [5.695, 7.927, 11.426], [11.221, 9.75, 2.22], [6.193, 12.049, 9.324], [12.644, 10.384, 9.107], [3.56, 4.971, 2.677], [6.461, 8.833, 7.506], [4.497, 12.143, 1.757], [8.126, 3.094, 10.542]], "Ge": [[2.111, 9.333, 13.203], [8.779, 12.938, 6.408], [6.056, 8.136, 4.198], [1.48, 1.297, 4.199], [6.513, 13.751, 13.254], [3.333, 13.625, 0.061], [2.823, 4.142, 13.065], [0.577, 0.507, 7.18], [9.171, 5.459, 8.214], [3.911, 13.617, 11.319], [1.102, 2.847, 6.241], [0.743, 3.848, 8.634], [13.635, 7.749, 7.235], [10.908, 3.773, 7.48], [5.185, 4.491, 12.515], [13.227, 12.694, 13.551], [9.083, 0.035, 12.503], [11.846, 4.508, 11.068], [12.034, 2.826, 13.129], [8.775, 2.835, 1.928], [7.608, 1.421, 7.039], [1.704, 11.872, 12.919], [12.117, 7.124, 9.188], [11.136, 12.248, 12.143], [11.198, 6.128, 4.767], [0.416, 0.288, 9.82], [12.721, 12.872, 2.342], [8.284, 11.368, 2.885], [13.761, 3.28, 1.236], [0.663, 7.22, 2.686], [2.084, 2.023, 0.556], [2.075, 9.344, 3.122], [10.417, 6.197, 1.288], [12.963, 7.889, 4.748]], "Se": [[7.436, 8.147, 9.641], [11.934, 6.376, 13.259], [8.782, 13.637, 3.892], [6.763, 11.691, 0.946], [3.666, 9.306, 4.965], [3.554, 2.969, 6.358], [10.429, 2.119, 5.819], [5.678, 6.733, 6.377], [11.652, 9.938, 4.666], [12.253, 2.668, 9.159], [2.831, 6.109, 0.713], [10.015, 9.987, 12.207], [8.56, 12.006, 9.251], [4.896, 12.853, 4.156], [1.908, 12.166, 10.49], [5.797, 0.642, 8.706], [7.799, 9.583, 5.668], [5.491, 11.674, 11.553], [6.606, 1.854, 1.443], [13.605, 1.057, 12.264], [6.567, 2.618, 5.109], [13.187, 9.574, 0.878], [5.9, 5.461, 2.879], [13.51, 8.719, 10.729], [8.644, 4.768, 0.41], [0.668, 10.134, 7.459], [2.305, 2.133, 9.82], [2.543, 12.973, 7.089], [8.87, 5.696, 5.158], [10.251, 11.773, 1.453], [4.951, 10.725, 7.703], [1.358, 11.625, 3.593], [3.538, 8.981, 10.97], [2.019, 6.674, 7.904], [1.329, 5.155, 11.438], [9.412, 5.133, 10.818], [7.405, 3.623, 8.246], [3.237, 2.528, 2.7], [5.114, 5.733, 10.413], [6.144, 2.488, 11.729], [12.627, 4.999, 6.324], [9.466, 8.097, 2.255], [9.597, 1.27, 10.537], [11.887, 12.517, 9.784], [3.734, 9.729, 1.375], [2.017, 5.757, 4.409], [11.602, 4.793, 2.798], [6.76, 8.064, 13.505], [10.313, 1.407, 0.556], [10.758, 9.085, 8.196], [12.523, 13.232, 6.087], [13.077, 1.586, 2.91]]}}, "run_times": ["melt and quench on a learned NEP in LAMMPS, and an anneal on PET-MAD-S 1.6, 6 runs (96 to 104 atoms): 741 to 1,239 s each on 4 vCPUs (AMD EPYC, Intel Xeon).", "r²SCAN+rVV10 relaxation in VASP, 6 runs (96 to 104 atoms): 393 to 1,763 s each on 16 vCPUs (AMD EPYC, Intel Xeon).", "r²SCAN response to a field in VASP, 4 runs (96 to 104 atoms): 1,826 to 6,148 s each on 16 vCPUs (AMD EPYC).", "r²SCAN+rVV10 force constants in VASP, 3 runs (96 to 104 atoms): 372 to 769 s each on 16 vCPUs (AMD EPYC, Intel Xeon).", "r²SCAN+rVV10 elastic constants in VASP, 6 runs (96 to 104 atoms): 602 to 1,811 s each on 16 vCPUs (AMD EPYC, Intel Xeon).", "HSE06 levels in VASP, 4 runs (96 to 104 atoms): 152 to 265 s each on 16 vCPUs (AMD EPYC, Intel Xeon).", "r²SCAN optical spectrum in VASP, 4 runs (96 to 104 atoms): 328 to 781 s each on 16 vCPUs (AMD EPYC, Intel Xeon)."]}